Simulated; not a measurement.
{"formula": "Y4ScRh5", "space_group": "P4/mmm", "property": "surface energy and work function", "of": {"face": "(0 0 1)", "terminations": ["half a plane of Y, with Rh at 1.73 Å, Y at 3.48 Å, Rh at 5.22 Å, Y at 6.96 Å, Rh at 8.70 Å and Y at 10.44 Å beneath it as cut", "half a plane of Y, with Rh at 1.78 Å and Sc at 3.31 Å beneath it as cut"]}, "method": {"name": "r²SCAN on a slab", "program": "dft", "known_error": "In our r²SCAN tests, work functions were 0.2 eV too low on average and up to 0.7 (37 faces of 16 crystals), and five elements' mean surface energies within 21% of measurement; compounds' are untested."}, "notes": ["The surface stress is rough: in our test on one face of a metal, it went from 0.8 to 1.9 N/m with the mesh and the thickness.", "The cut leaves half of one plane on each side, and a face that ends in a whole plane can have very different values.", "The cut breaks 35.4 Y–Rh (2.94 to 2.97 Å), 22.2 Y–Y (3.36 to 3.48 Å) and 4.4 Y–Sc (3.31 Å) bonds per nm², for the two new faces together.", "The slab's two sides differ, so its energy and stress are their means, and any pair of numbers is in the order of the terminations.", "The slab is bare and stoichiometric. A learned potential (PET-OMat) chose its cut and starting positions, from which r²SCAN relaxed it, with its middle held. A reconstruction may have been missed, and no other thickness was tried."], "values": {"mean_surface_energy_J_per_m2": 1.77, "work_function_eV": [2.26, 2.37], "mean_tensile_surface_stress_averaged_over_directions_N_per_m": 3.7, "outer_atoms_move_out_from_slab_middle_A": [{"Y": -0.27}, {"Y": -0.26}]}, "structure": {"cell": {"a": 3.359, "c": 17.05}, "sites": [["Y", "2g", 0, 0, 0.194], ["Y", "2g", 0, 0, 0.3979], ["Sc", "1a", 0, 0, 0], ["Rh", "1d", 0.5, 0.5, 0.5], ["Rh", "2h", 0.5, 0.5, 0.0897], ["Rh", "2h", 0.5, 0.5, 0.2955]], "relaxed_in": "r²SCAN", "starting_structure": "a calculated one from the Alexandria database", "slab": {"atoms": 20, "thickness_A": 17.1, "surface_cell": {"a": 4.75, "b": 4.75, "gamma": 90.0}}}, "ground_state": {"method": "r²SCAN", "program": "dft", "energy_above_hull_meV_per_atom": 18, "magnetic_order": "none"}, "notes_on_the_results": {"notes": ["Another cut of this face gives 2.0 J/m², as the mean of its two sides.", "Another cut of this face gives 1.78 J/m², as the mean of its two sides.", "Another cut of this face gives 1.74 J/m²."]}, "run_times": {"this_property": ["The learned potential PET-OMat, first guess at the structure, which DFT may not use (10 atoms): 6 s on 4 vCPUs (AMD EPYC).", "The learned potential PET-OMat, screening and relaxations of candidate slabs, 3 runs (at most 112 atoms): from 27 s (1 face) to 2.6 min (15 faces) on 16 vCPUs, summing to 3.7 min.", "r²SCAN relaxation in a fixed cell, 7 runs (cell with vacuum): from 19 s (10 atoms, 121 k-points, 4 steps) to 2.9 min (40 atoms, 33 k-points, 5 steps) on 16 vCPUs (Intel Xeon), summing to 10 min.", "r²SCAN single point, 10 runs: from 15 s (10 atoms, 1,156 k-points) to 3.0 min (50 atoms, 48 k-points, cell with vacuum) on 16 vCPUs (Intel Xeon), summing to 12 min.", "r²SCAN single point (10 atoms, 289 k-points, cell with vacuum): 79 s on 4 vCPUs (Intel Xeon).", "Together these used 6.9 vCPU-hours.", "These runs were for 7 cuts of its faces together."]}}